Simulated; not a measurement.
{"property": "binding of a point defect to a dislocation", "host": "BAs", "host_structure": "zinc-blende", "dislocation": "30° Shockley partial", "burgers_vector": "1/6⟨112⟩, 1.95 Å long", "line": "⟨110⟩", "glide_plane": "{111}", "core": "B core", "form": "glide set, with its core atoms paired along the line", "defect": "Si in place of As", "series": ["Substitutes for As, and its vacancy, at the 30° Shockley partial (B core) in BAs, by defect", "Si in place of As at the dislocations of BAs, by dislocation"], "definition": "The defect's energy in the perfect crystal less that at its best place found at the core, each over the same cell without it, so that a positive value means attraction. The defect is defined by the atoms added and removed, and may take any shape. The main value has the Fermi level at the middle of each method's own gap, and on each side the charge that HSE06 makes stable there, among those found. The cores' own bands keep their filling.", "cell": "A periodic cell of 576 atoms, 13.5 Å long along the line, has two straight dislocations of opposite sign, joined by a ribbon of intrinsic stacking fault. Each lies 16 Å from the nearest other, and the cell was strained to cancel its mean stress, except along the line. The two cores are chemically unlike, and can carry opposite charges, which shifts each one's electrostatic potential. One dislocation takes the defect.", "method": "Plane-wave PAW DFT in our DFT code, at 0 K, with no vibrations or spin–orbit coupling. Every run has a cutoff of 330 eV (the middle of its fade, and below the program's default for many elements), with our DFT code's larger frozen core for As, and Gaussian smearing of 0.01 eV. r²SCAN relaxed the structures, at its own lattice. The values in HSE06 and a dielectric-dependent r²SCAN hybrid (10.7% exact exchange, which is 1/ε∞ in r²SCAN) are single points on those. Each supercell's energy follows our DFT code's search for lower electronic states, magnetic ones included. The reference is a perfect supercell of 576 atoms with the same length along the line. Forces are under 0.02 eV/Å, at the k-point (¼, ¼, ¼). Charged cells have Kumagai and Oba's correction, with r²SCAN's static permittivity (a mean of 9.4), and the two cells are aligned by the potential at the atoms farthest from the cores. A charge counts only where our own test finds its carriers bound to the defect, and not spread through the cell or along a core. A carrier that only a hybrid's own relaxation would trap is missed.", "search": "At the core the learned potential PET-MAD made 68 relaxations, from unlike sites and from random leaps. At each charge of the main search another learned potential relaxed 48 starts. DFT relaxed 23 structures: the lowest of those and some sites picked for their strain or bonding, and at other charges its own lowest and some with a bond opened, and some for their likeness to the crystal's best. The perfect crystal was searched likewise, with 3 in DFT.", "known_errors": "This kind of calculation missed its small check against measurements. In Si, r²SCAN binds neutral O 44% and neutral B 90% more strongly than measured, and neutral Au 53% more weakly, though measurements average over sites. A weaker check of sites, mostly against images of nitride alloys, passed with 9 of 10: in eight cases in GaN, AlN and diamond (four from one experiment) r²SCAN puts the solute on the observed side of the core, as its size alone would, and in GaN it picks the dislocation that gathers more Al, but not the one that gathers more Mg. Binding energies in other hosts, and the charge levels, are unchecked. In 15 repeats, a cell with 1.8 times the atoms changed r²SCAN's binding by 0.025 eV (3%) on average, and by up to 0.08 eV (20%) for a charged dopant in GaAs. In 5, a longer line changed it by 0.016 eV (1%) on average. In 29 random cases, two searches from different seeds, one twice as wide and neither with exchanges of atoms, gave main values within 0.05 eV in 25. For a vacancy and an interstitial in SiC they differed by 0.6 and 0.7 eV (19 and 66%). In 6 cases the energy at some charge differed by over 0.1 eV, so the other charges and the levels are less sure. On 67 bindings in 14 semiconductors, r²SCAN in VASP differed by 0.024 eV (2%) on average, and at most by 0.18 eV (43%), for Cu in InP. That leaves out five in which VASP ended in another spin state, and those in which it gave no value. In 58 tests of r²SCAN, PBEsol and RPBE on small cells, these settings gave forces within 0.5% of those at 600 eV with the default cores.", "doubts": ["A charged defect's binding here includes the electrostatic potential of a charged line, which depends on the distance to the other core, and in a real crystal on its screening.", "Some of these results are doubtful; see the notes after them."], "charge": {"at_the_core": -1, "in_the_perfect_crystal": -1}, "binding_energy_eV": {"r²SCAN": -0.11, "HSE06": -0.12, "dielectric-dependent r²SCAN hybrid": -0.12}, "agreement": "All find repulsion. They span 0.01 eV, or 9% of their mean size.", "by_charge": {"+3": {"r²SCAN at the core": "leaves holes in a band", "r²SCAN in the perfect crystal": "not calculated"}, "+1": {"r²SCAN at the core": "4 B at 1.95–2.15 Å, 0.0 μB, but not stable while the clean core is neutral, so the core itself may hold these carriers", "r²SCAN in the perfect crystal": "leaves holes in a band"}, "0": {"r²SCAN at the core": "4 B at 1.96–2.10 Å, 1.0 μB, but not stable while the clean core is neutral, so the core itself may hold these carriers", "r²SCAN in the perfect crystal": "leaves holes in a band"}, "−1": {"r²SCAN at the core": "4 B at 2.01–2.09 Å, 0.0 μB", "r²SCAN in the perfect crystal": "4 B at 2.03 Å, 0.0 μB", "binding_eV": {"r²SCAN": -0.11, "HSE06": -0.12}}}, "charge_levels": {"about": "Transitions between the charges that count, in eV above the perfect crystal's valence edge, so with no shallow, hydrogen-like ones. HSE06 has only the charges that r²SCAN makes stable, or nearly so, in or near its gap, at the core or in the crystal. The core's are given only within the window in which the clean core stays neutral, as judged by the clean array's bands and by opening a bond to trap two carriers.", "r²SCAN": {"crystal's_gap": 1.4, "in_the_perfect_crystal": "none found", "window": [0.11, 0.7], "at_the_core": "none found", "binding_eV_with_the_Fermi_level_at_the_window's_ends": [-0.11, -0.11]}, "HSE06": {"crystal's_gap": 1.84, "in_the_perfect_crystal": "none found", "window": [0.12, 1.16], "at_the_core": "none found", "binding_eV_with_the_Fermi_level_at_the_window's_ends": [-0.12, -0.12]}}, "by_place": {"about": "r²SCAN's binding at each unlike place that it relaxed, with the charge −1 there and in the perfect crystal.", "columns": ["x from the core's middle (Å)", "y", "the clean site's volume (% over the crystal's)", "nearest atoms", "binding (eV)"], "rows": [[6.9, 7.9, 0.0, "4 B at 2.03–2.04 Å", -0.02, "between the dislocations"], [-3.4, -3.2, 2.7, "4 B at 2.01–2.09 Å", -0.11], [2.6, -3.2, 0.9, "4 B at 2.05–2.07 Å", -0.11], [4.7, -0.4, 2.0, "4 B at 2.04–2.07 Å", -0.13], [-4.5, -0.4, 1.2, "4 B at 2.04–2.06 Å", -0.14], [-0.4, -3.1, 7.3, "4 B at 1.99–2.13 Å", -0.15], [-0.9, 5.2, -3.6, "4 B at 1.97–2.03 Å", -0.22], [1.8, -0.4, 12.7, "4 B at 2.06–2.09 Å", -0.4], [-1.7, -0.4, 0.2, "4 B at 1.98–2.06 Å", -0.43]]}, "structures_in_r²SCAN": {"about": "Of the main states. Atoms are given in Å from the guest, with z along the line, and at the core y normal to {111}. The crystal's nearest neighbours are 2.07 Å apart. A Löwdin charge depends on its basis, and suits only a comparison of the two places.", "clean_core": {"period_ang": 6.77, "in_6.77_ang_of_line": {"rings_of_3_4_5_or_7_atoms": {"5": 3}, "atoms_without_their_four_usual_neighbours": {"B bonded to 3 As and 1 B": 2}}, "shortest_and_longest_bonds_ang": {"B–As": [2.0, 2.19], "B–B": [1.82, 1.82]}, "least_and_greatest_bond_angle_deg": [87, 130]}, "at_the_core": {"ang_from_the_core's_middle": 4.7, "side": "away from the extra half-plane (stretched)", "clean_site's_Voronoi_volume_percent_over_the_crystal's": 2.7, "clean_site's_neighbours": {"B": 4}, "electron's_potential_energy_at_the_clean_site_over_the_far_atoms'_eV": 0.12, "nearest_atoms": "4 B at 2.01–2.09 Å", "ang_off_its_site": 0.01, "host_atoms_that_moved_over_0.3_bonds": 0, "Lowdin_charge_e": 0.55, "moment_added_to_the_cell_muB": 0.0, "charge_correction_eV": 0.09, "atoms": ["Si 0.00 0.00 0.00", "B -1.01 0.66 1.61", "B 0.03 -2.05 0.07", "B 1.93 0.72 0.04", "B -1.02 0.66 -1.70", "As -1.12 2.73 1.47", "As 1.03 -2.77 -1.57", "As 1.84 2.78 -0.34", "As -0.02 -0.01 -3.37", "As -0.02 -0.01 3.37", "As -2.96 -0.02 1.62", "As -1.92 -2.78 0.01", "As 3.01 0.05 -1.54", "As 1.02 -2.77 1.78", "As -2.97 -0.03 -1.76", "As 3.00 0.07 1.83", "As -1.20 2.73 -1.89"]}, "in_the_perfect_crystal": {"nearest_atoms": "4 B at 2.03 Å", "ang_off_its_site": 0.0, "host_atoms_that_moved_over_0.3_bonds": 0, "Lowdin_charge_e": 0.56, "moment_added_to_the_cell_muB": 0.0, "charge_correction_eV": 0.09, "atoms": ["Si 0.00 0.00 0.00", "B -0.96 0.68 -1.66", "B -0.96 0.68 1.66", "B 1.92 0.68 0.00", "B 0.00 -2.03 0.00", "As -1.94 -2.76 0.00", "As -2.91 0.01 1.69", "As 0.97 -2.76 1.68", "As 1.95 2.75 0.00", "As 2.92 0.01 1.68", "As -2.91 0.01 -1.69", "As -0.01 0.01 3.37", "As 2.92 0.01 -1.68", "As -0.98 2.75 1.69", "As 0.97 -2.76 -1.68", "As -0.98 2.75 -1.69", "As -0.01 0.01 -3.37"]}}, "notes_on_the_results": {"doubts": ["The defect is hardly bound or is repelled, so the value is only that of the best place tried, 5 Å from the core's middle, and would tend to zero farther out.", "In r²SCAN the clean cell would itself take up charge at that Fermi level, so the neutral line isn't the true reference there."]}, "run_times": ["r²SCAN relaxation of the host alone in the dipole's cell, with a search for lower electronic states, in our DFT code (576 atoms): 33 s on one H100.", "a search of a defect's sites and shapes, with the learned potential PET-MAD, 2 runs (576 atoms): 231 to 262 s each on 16 vCPUs (AMD EPYC).", "r²SCAN relaxation of the defect in the dipole's cell, with a search for lower electronic states, in our DFT code, 23 runs (576 atoms): 20 to 54 s each on one H100.", "relaxations with a learned potential, and not DFT, 7 runs (576 atoms): 5 to 10 s each on one shared H100.", "r²SCAN relaxation of the host after the guest has left, in the dipole's cell, with a search for lower electronic states, in our DFT code (576 atoms): 25 s on one H100.", "HSE06 single point of the defect in the dipole's cell, with a search for lower electronic states, in our DFT code, 2 runs (576 atoms): 36 to 37 s each on one H100.", "HSE06 single point of the host alone in the dipole's cell, with a search for lower electronic states, in our DFT code (576 atoms): 39 s on one H100.", "r²SCAN relaxation of carriers that the clean core traps, in the dipole's cell, with a search for lower electronic states, in our DFT code, 2 runs (576 atoms): 32 to 42 s each on one H100.", "dielectric-dependent r²SCAN hybrid single point of the defect in the dipole's cell, with a search for lower electronic states, in our DFT code (576 atoms): 51 s on one H100.", "dielectric-dependent r²SCAN hybrid single point of the host alone in the dipole's cell, with a search for lower electronic states, in our DFT code (576 atoms): 48 s on one H100.", "r²SCAN relaxation of the host alone in the perfect supercell, with a search for lower electronic states, in our DFT code (576 atoms): 20 s on one H100.", "r²SCAN relaxation of the defect in the perfect supercell, with a search for lower electronic states, in our DFT code, 3 runs (576 atoms): 23 to 43 s each on one H100.", "HSE06 single point of the defect in the perfect supercell, with a search for lower electronic states, in our DFT code (576 atoms): 37 s on one H100.", "HSE06 single point of the host alone in the perfect supercell, with a search for lower electronic states, in our DFT code (576 atoms): 38 s on one H100.", "dielectric-dependent r²SCAN hybrid single point of the defect in the perfect supercell, with a search for lower electronic states, in our DFT code (576 atoms): 45 s on one H100.", "dielectric-dependent r²SCAN hybrid single point of the host alone in the perfect supercell, with a search for lower electronic states, in our DFT code (576 atoms): 47 s on one H100."]}